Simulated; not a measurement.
{"formula": "Na3LiSe2", "space_group": "P-4m2", "property": "relaxed structure and formation energy", "method": {"name": "r²SCAN", "program": "dft", "known_error": "On compounds other than oxides and halides in our tests, it missed measured formation enthalpies by 0.06 eV per atom and volumes by 1.6% on average. Its competing phases and elements may have used any of our builds. Put on one zero, their energies agreed within 0.13 meV per atom in nine of ten, but about one magnetic run in fifty ended in another state."}, "notes": ["A learned potential took the relaxation's first steps, and DFT finished it. No distortion of lower symmetry was looked for, except any that an order of spins or orbitals brings, so the crystal may be unstable against one.", "The hull is built from a list of measured and predicted phases of these elements, in the same method. Most of those were relaxed by a learned potential and then loosely by DFT, which in a few left the potential's cell as it was.", "A label such as Na1 counts that element's sites, in the structure's order.", "The formation energy is relative to bcc Na, bcc Li and trigonal Se.", "Our list of phases has no other structure of this formula, so none was compared.", "The gap in r²SCAN is typically 20 to 30% too narrow, by our tests."], "structure": {"cell": {"a": 4.68, "c": 6.62}, "sites": [["Na", "1a", 0, 0, 0], ["Na", "1b", 0.5, 0.5, 0], ["Na", "1c", 0.5, 0.5, 0.5], ["Li", "1d", 0, 0, 0.5], ["Se", "2g", 0, 0.5, 0.2626]], "relaxed_in": "r²SCAN", "before_relaxation": {"source": "a calculated one from the Open Quantum Materials Database", "space_group": "P-4m2", "cell": {"a": 4.653, "c": 6.587}, "sites": [["Na", "1a", 0, 0, 0], ["Na", "1b", 0.5, 0.5, 0], ["Na", "1c", 0.5, 0.5, 0.5], ["Li", "1d", 0, 0, 0.5], ["Se", "2g", 0, 0.5, 0.2646]]}}, "values": {"formation_energy_eV_per_atom": -1.271, "energy_above_hull_meV_per_atom": 41, "cohesive_energy_eV_per_atom": 2.91, "band_gap_eV": 2.88, "gap_is_direct": true, "least_direct_gap_eV": 2.88, "density_g_per_cm3": 2.68, "volume_Å3_per_atom": 24.16, "magnetic_order": "none", "dimensions_of_bonding": 3, "is_polar": false, "nearest_neighbours_Å": {"Li–Se": 2.82, "Na–Se": 2.82}, "neighbours": {"Na1": "4 Se at 2.91 Å [NaSe₄ tetrahedron]", "Na2": "4 Se at 2.91 Å [NaSe₄ tetrahedron]", "Na3": "4 Se at 2.82 Å [NaSe₄ tetrahedron]", "Li": "4 Se at 2.82 Å [LiSe₄ tetrahedron]", "Se": "6 Na (2 at 2.82 and 4 at 2.91 Å) and 2 Li at 2.82 Å"}, "shortest_distances_of_other_pairs_Å": {"Na–Na": 3.31, "Na–Li": 3.31}, "lowest_mixture_of_other_formulas": [{"formula": "Na2Se", "space_group": "Fm-3m", "share_of_atoms": 0.5, "formation_energy_eV_per_atom": -1.266, "structure_is_from": "the Materials Project"}, {"formula": "NaLiSe", "space_group": "Pnma", "share_of_atoms": 0.5, "formation_energy_eV_per_atom": -1.359, "structure_is_from": "the Materials Project"}], "energy_above_that_mixture_meV_per_atom": 41}, "notes_on_the_results": {"notes": ["Through its 4 Se, Na1 shares edges with 4 Na and 2 Li, and corners with 12 Na (Na–Se–Na 107 to 109°) and 4 Li. Through its 4 Se, Na2 shares edges with 6 Na, and corners with 8 Na (Na–Se–Na 107 to 177°) and 8 Li. Through its 4 Se, Na3 shares edges with 2 Na and 4 Li, and corners with 16 Na (Na–Se–Na 109 to 177°). Through its 4 Se, Li shares edges with 6 Na, and corners with 12 Na and 4 Li (Li–Se–Li 112°).", "The relaxed crystal is itself among the listed phases, one from OQMD.", "No moments survive from a start with parallel spins.", "The band gap is direct, at Γ."]}, "run_times": {"relaxation_and_ground_state": ["The learned potential PET-MAD, first guess at the structure, which DFT may not use (6 atoms): 10 s on 4 vCPUs (AMD EPYC).", "r²SCAN single point, 2 runs (6 atoms): 6 s (64 k-points, spin-polarised) and 7 s (256 k-points) on 4 vCPUs (AMD EPYC).", "r²SCAN relaxation (6 atoms, 64 k-points, 5 steps): 9 s on 4 vCPUs (Intel Xeon).", "r²SCAN single point with band energies, 2 runs (6 atoms, 64 k-points): 6 s (bands at 4 k-points) and 11 s (bands at 66 k-points) on 4 vCPUs (Intel Xeon).", "Together these used 3.3 vCPU-minutes."]}}